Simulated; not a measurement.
{"formula": "LiAcZr2N4", "space_group": "Cmcm", "property": "spin–orbit splittings at the band edges", "method": {"name": "r²SCAN with spin–orbit coupling", "program": "dft", "known_error": "In our tests on 11 semiconductors with no atom heavier than tellurium, r²SCAN's split-off energies were typically 5% under the measured ones (in Carrier and Wei, arXiv:cond-mat/0403409), while its gaps are usually too narrow, and its spin splittings have had only one test against measurement (Sakano et al., arXiv:1205.3005)."}, "notes": ["The bands, and so the gap, were made self-consistent with spin–orbit coupling, with no atom moved.", "The crystal has an inversion, which with time reversal keeps every level twofold, so no band's spins are split.", "Coordinates of k are in the reciprocal axes of the conventional cell."], "caution": "The crystal's structure or ground state is in some doubt; see the notes after the results.", "values": {"r²SCAN_gap_without_the_coupling_eV": 0.38, "r²SCAN_gap_with_the_coupling_eV": 0.38, "valence_top_at": "Γ", "conduction_bottom_at": "zone-boundary point k = (0, 1, 0)", "valence_spin_splitting_meV": 0, "valence_spin_splitting_coefficient_α_eV_Å": 0, "conduction_spin_splitting_meV": 0, "conduction_spin_splitting_coefficient_α_eV_Å": 0}, "structure": {"cell": {"a": 3.365, "b": 11.041, "c": 11.225}, "sites": [["Li", "4c", 0, 0.1649, 0.25], ["Ac", "4c", 0, 0.8969, 0.25], ["Zr", "8f", 0, 0.3643, 0.557], ["N", "4a", 0, 0, 0], ["N", "4c", 0, 0.5725, 0.25], ["N", "8f", 0, 0.2599, 0.1063]], "relaxed_in": "r²SCAN", "starting_structure": "a calculated one from the Alexandria database"}, "ground_state": {"method": "r²SCAN", "program": "dft", "energy_above_hull_meV_per_atom": 0, "magnetic_order": "none"}, "notes_on_the_results": {"notes": ["Without the coupling, neither edge is a threefold level that lies clear of the other bands, so no split-off energy is given.", "The remaining notes are on the crystal's structure and ground state.", "In r²SCAN, a gap as narrow as this crystal's is often half the real one, or less."]}, "run_times": {"this_property": ["r²SCAN+SOC single point with band energies (16 atoms, 80 k-points, with a search for the band edges over many further k-points): 3.1 min on 16 vCPUs (Intel Xeon)."]}}